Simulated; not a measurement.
{"formula": "Sr2InNbO6", "space_group": "P2_1/c", "property": "relaxed structure and ground state", "method": {"name": "RPBE", "program": "dft", "in_general": "The crystal is relaxed with density functional theory in a plane-wave PAW code, using RPBE, a GGA functional, with spin. DFT starts from a learned potential's guess (PET-MAD or PET-OMat) where that lies near the starting structure, and from the starting structure too where the guess goes far. A few collinear magnetic orders are tried wherever a moment survives, and the relaxation keeps the starting symmetry unless such an order lowers it. All this is at 0 K, for perfectly ordered crystals, without zero-point energy, spin–orbit coupling, a Hubbard U or long-range dispersion forces."}, "structure": {"cell": {"a": 5.826, "b": 5.883, "c": 10.118, "beta": 125.26}, "sites": [["Sr", "4e", 0.2427, 0.0323, 0.7495], ["In", "2a", 0, 0, 0], ["Nb", "2d", 0.5, 0, 0.5], ["O", "4e", 0.1907, 0.2039, 0.4638], ["O", "4e", 0.2582, 0.7268, 0.4605], ["O", "4e", 0.3338, 0.0185, 0.262]], "relaxed_in": "RPBE", "starting_structure": "a measured one from the Crystallography Open Database", "before_relaxation": {"space_group": "P2_1/c", "cell": {"a": 5.735, "b": 5.742, "c": 9.933, "beta": 125.26}, "sites": [["Sr", "4e", 0.2468, 0.0214, 0.7514], ["In", "2a", 0, 0, 0], ["Nb", "2d", 0.5, 0, 0.5], ["O", "4e", 0.1906, 0.2121, 0.4663], ["O", "4e", 0.2542, 0.7243, 0.4663], ["O", "4e", 0.328, 0.0134, 0.2606]]}}, "values": {"volume_Å3_per_atom": 14.16, "density_g_per_cm3": 5.62, "formation_energy_eV_per_atom": -2.425, "band_gap_eV": 3.38, "least_direct_gap_eV": 3.49, "magnetic_order": "none"}, "measured": ["Measured at an unlisted temperature: a = 5.735 Å, b = 5.742 Å, c = 9.933 Å and β = 125.26° (Journal of Solid State Chemistry 179, 551, 2006; COD 1528928). The relaxed volume is 6.0% larger. In the measured cell, the relaxed fractional coordinates put every atom within 0.08 Å of its measured place."], "notes_on_the_results": {"notes": ["Relaxed Sr₂InNbO₆: space group P2_1/c, 20 atoms in the primitive cell, 14.16 Å³ per atom, 5.62 g/cm³", "Neighbours: Sr has 10 O (8 at 2.55 to 2.92 and 2 at 3.27 to 3.31 Å) [2 more O at 3.46 to 3.48 Å]. In has 6 O at 2.21 Å [InO₆ octahedron]. Nb has 6 O (4 at 2.01 and 2 at 2.02 Å) [NbO₆ octahedron]. O1 has 1 Nb at 2.01 Å, 1 In at 2.21 Å (Nb–O–In 157°) and 3 Sr (1 at 2.58, 1 at 2.82 and 1 at 2.91 Å). O2 has 1 Nb at 2.02 Å, 1 In at 2.21 Å (Nb–O–In 156°) and 3 Sr (1 at 2.58, 1 at 2.81 and 1 at 2.92 Å). O3 has 1 Nb at 2.01 Å, 1 In at 2.21 Å (Nb–O–In 156°) and 4 Sr (2 at 2.55 to 2.68 and 2 at 3.27 to 3.31 Å). The shortest Sr–In distance is 3.44 Å and Sr–Nb 3.44 Å.", "Formation energy: −2.425 eV per atom, from fcc Sr (space group Fm-3m, ferromagnetic in RPBE, unlike the real metal), tetragonal In (space group I4/mmm), bcc Nb (space group Im-3m) and O₂ molecules.", "Magnetism: no moments survive from a start with parallel spins.", "Band gap (RPBE): 3.38 eV, indirect, from a point near k = (0.29, 0.27, −0.33) to Γ. The least direct gap is 3.49 eV, at Γ. Here k is in the reciprocal axes of the conventional cell."]}, "run_times": {"this_calculation": ["RPBE single point, 2 runs (20 atoms): 11 s (36 k-points, spin-polarised) and 16 s (150 k-points) on 4 vCPUs (AMD EPYC).", "RPBE relaxation (20 atoms, 36 k-points, 6 steps): 13 s on 4 vCPUs (AMD EPYC).", "RPBE single point with band energies (20 atoms, 36 k-points, bands at 97 k-points): 23 s on 16 vCPUs (Intel Xeon).", "RPBE single point with band energies, 2 runs (20 atoms, 36 k-points): 8 s (bands at 15 k-points) and 12 s (bands at 40 k-points) on 4 vCPUs (AMD EPYC).", "Together these used 10 vCPU-minutes."]}}